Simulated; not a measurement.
{"material": "amorphous Y₂O₃", "defect": "Si in place of Y", "method": "These results are calculated by density functional theory, in the hybrid HSE06 unless a key names another functional. The film is modelled by 6 periodic cells, with no surface, which were chosen from 12 for a low energy and a wide gap. First the learned potential PET-MAD-S 1.6 quenched them from the melt at about 600 K/ps, with springs to keep hot anions from pairing. r²SCAN then aged each by keeping whichever of over 100 local disturbances lowered it, and r²SCAN+rVV10 relaxed it to zero stress. Plain r²SCAN then relaxed its atoms once more. Each site is a random Y atom of a cell. The film only relaxes about the defect, and isn't melted or annealed with it, so an impurity that was there during growth may be bonded otherwise. Our plane-wave PAW DFT code relaxed each charge at fixed volume and spin, first in r²SCAN (500 eV) from distorted starts and from the neighbouring charges' structures, and then in HSE06 (450 eV) from the best of those, at the k-point (¼, ¼, ¼), with Γ too for the band edges. Spin–orbit coupling and zero-point motion are left out. Charged cells have Kumagai and Oba's correction, and vertical levels that of Gake et al., both in our own code, with the film's dielectric constants from perturbation theory in r²SCAN, at Γ in one to three of its cells.", "known_error": "In our tests, mostly on vacancies, H and main-group guests in oxides and nitrides, a site's thermodynamic level in HSE06 moved by 0.05 eV in VASP at the same structures (root mean square), by 0.2 in a cell four times as large, and by 0.2 with 60% more starts, which moved a mean of six sites by 0.1. Most hardly moved, and a few by 1 eV or more. Those starts moved HSE06's vertical levels by 0.4 eV, and formation energies in both HSE06 and r²SCAN by 0.2, apart from two sites in Si₃N₄. Where we compared them, HSE06's gaps of such cells lay from about 1.5 eV under measured ones (SiO₂ and AlN) to about 1 over (Nb₂O₅), so whether a level near an edge is in a real film's gap isn't settled.", "check_against_measurements": "In HSE06, eleven vertical levels in amorphous oxides were 0.9 eV from measured absorption, photoemission and detrapping energies (root mean square), which misses our bar of 0.6, though an absorption also has the attraction that these leave out. The error in a change was 1.2 eV, against 2.1 for predicting none. HSE06's thermodynamic levels in two silicate glasses failed against redox potentials in melts: under 80% of pairs were in order, and changes were worse than predicting none. A melt compensates each charge and these cells don't, and the errors follow the defect's charge, by about 1 eV for each unit.", "definitions": "A level is the Fermi level at which two relaxed charges are equal in energy, whatever barrier lies between them. A vertical level keeps the atoms of its first charge, and has no attraction between electron and hole. Each method's edges are its own highest filled and lowest empty levels of the same cell with nothing added. They can be tail states, and they and the film's own traps can lie on the miscoordinated atoms that a fast quench leaves. U is the level at which a charge gains an electron less that at which it loses one. It is given only at sites where every carrier is on or beside the defect, and the spin on the Si changes in both steps with no bond between anions made or broken, so its mean needn't be the difference of the mean levels. A carrier counts as spread if under about half of it lies in a sphere of 15 atoms' volume. So small a cell can't hold a shallow, hydrogen-like state. A state with no unpaired electron is spin-restricted. Each method has its own state of each charge, which is the lowest that it found, except that one with a spread carrier has to be 0.7 eV lower to count, and one with a carrier trapped elsewhere 0.5 eV. Charges that weren't tried can be lower, as the film itself can trap further carriers. A bond is any contact within 0.45 Å of the covalent radii's sum that no third atom bridges at over 80°. Formation energies have the Fermi level at the method's own valence edge, and exchange atoms with Si and hcp Y. They leave out what the glass itself gained, where undoing the defect shows a gain. If the Si held all the change, its formal valence would be the charge plus 3. An atom's spin or share is that in its Voronoi cell.", "charges_tried": ["+1", "0", "−1"], "site": "5 of 6", "caution": "Some of these results are doubtful; see the notes after them.", "place_angstrom": [2.66, 2.59, 10.25], "bonds_of_the_Y_that_was_there_in_r2scan": "O at 2.13, O at 2.24, O at 2.24, O at 2.38, O at 2.53, O at 2.70, O at 2.82 Å", "the_host_cells_atoms_by_number_of_bonds_in_r2scan": {"O": {"3": 5, "4": 52, "5": 5, "6": 1}, "Y": {"5": 7, "6": 26, "7": 9}}, "structure_before_relaxing_made_from_the_r2scan_host": {"lattice_angstrom": [[11.606, -0.071, -0.115], [-0.07, 11.748, 0.019], [-0.113, 0.019, 11.492]], "positions_angstrom": {"O1": [10.02, 11.46, 0.29], "O2": [5.83, 6.68, 4.53], "O3": [5.12, 6.99, 0.14], "O4": [5.86, 2.16, 5.34], "O5": [7.75, 8.79, 0.05], "O6": [5.95, 8.96, 6.65], "O7": [10.16, 11.5, 8.87], "O8": [7.33, 9.49, 8.81], "O9": [3.07, 3.75, 8.38], "O10": [5.1, 6.6, 9.06], "O11": [9.35, 2.87, 2.49], "O12": [8.07, 8.99, 4.51], "O13": [7.64, 5.45, 11.16], "O14": [9.3, 3.18, 8.11], "O15": [1.24, 4.76, 2.59], "O16": [7.51, 0.63, 9.1], "O17": [7.93, 6.79, 2.24], "O18": [1.16, 11.25, 11.47], "O19": [6.03, 9.17, 2.44], "O20": [0.23, 3.73, 6.17], "O21": [3.71, 4.1, 11.32], "O22": [0.75, 6.33, 7.71], "O23": [4.55, 1.02, 8.85], "O24": [3.56, 6.6, 2.32], "O25": [1.36, 7.39, 4.32], "O26": [1.28, 2.33, 0.4], "O27": [5.48, 4.69, 6.63], "O28": [10.47, 6.17, 4.54], "O29": [8.05, 6.95, 6.63], "O30": [3.5, 7.1, 6.79], "O31": [1.9, 6.81, 10.3], "O32": [2.93, 2.12, 5.91], "O33": [4.46, 9.83, 8.83], "O34": [0.55, 2.98, 9.22], "O35": [1.55, 0.53, 8.9], "O36": [5.76, 4.65, 2.21], "O37": [11.71, 2.28, 3.41], "O38": [7.71, 11.38, 6.36], "O39": [3.32, 11.13, 2.91], "O40": [9.93, 2.49, 11.21], "O41": [8.01, 4.54, 4.17], "O42": [1.34, 8.44, 1.75], "O43": [7.36, 2.76, 0.34], "O44": [10.38, 8.77, 10.64], "O45": [3.64, 4.59, 4.29], "O46": [10.52, 8.72, 7.36], "O47": [6.99, 11.58, 0.38], "O48": [9.33, 1.84, 5.33], "O49": [1.23, 9.65, 5.9], "O50": [4.47, 11.13, 6.07], "O51": [4.02, 9.57, 11.51], "O52": [10.23, 5.37, 1.35], "O53": [5.89, 11.7, 3.49], "O54": [3.1, 2.28, 2.96], "O55": [11.45, 0.51, 6.31], "O56": [3.75, 8.88, 4.64], "O57": [10.14, 8.36, 1.98], "O58": [1.7, 9.36, 8.74], "O59": [6.21, 3.4, 9.33], "O60": [-1.37, 5.92, 9.82], "O61": [0.49, 11.15, 2.89], "O62": [3.98, 0.79, 0.1], "O63": [8.89, 11.62, 3.09], "Y64": [11.05, 4.48, 8.16], "Y65": [1.29, 2.04, 7.31], "Y66": [5.9, 6.76, 6.98], "Y67": [10.87, 0.44, 4.15], "Y68": [3.0, 7.7, 0.5], "Y69": [3.5, 4.34, 1.99], "Y70": [5.75, 9.66, 4.62], "Y71": [9.14, 1.1, 7.5], "Y72": [5.92, 11.11, 7.82], "Y73": [2.93, 10.94, 10.0], "Y74": [8.73, 1.19, 1.16], "Y75": [5.09, 10.95, 1.5], "Y76": [8.31, 9.07, 6.86], "Y77": [11.31, 3.44, 1.38], "Y78": [1.81, 3.44, 4.46], "Y79": [5.71, 8.55, 10.22], "Y80": [5.97, 1.46, 10.52], "Y81": [1.9, 9.57, 3.72], "Y82": [8.55, 10.51, 10.28], "Y83": [10.03, 3.69, 4.56], "Y84": [9.22, 7.06, 0.11], "Y85": [4.16, 0.9, 4.5], "Y86": [3.44, 6.72, 4.57], "Y87": [11.41, 0.99, 10.36], "Y88": [11.44, 9.84, 0.88], "Y89": [5.53, 5.09, 10.64], "Y90": [0.03, 6.72, 2.7], "Y91": [8.31, 6.74, 4.47], "Y92": [8.25, 9.46, 2.32], "Y93": [2.88, 5.96, 8.52], "Y94": [5.84, 4.29, 4.56], "Y95": [0.21, 10.6, 7.73], "Y96": [4.86, 2.85, 7.46], "Y97": [8.44, 3.7, 10.05], "Y98": [0.1, 7.53, 6.05], "Y99": [5.78, 7.0, 2.2], "Y100": [7.98, 4.49, 1.81], "Y101": [2.11, 0.73, 1.7], "Y102": [7.55, 0.89, 4.58], "Y103": [3.33, 9.3, 6.91], "Y104": [0.04, 7.68, 9.42], "Si105": [2.66, 2.59, 10.25]}}, "gap_in_hse06_ev": 5.01, "gap_in_r2scan_ev": 3.98, "levels": [{"charges": "+1/0", "above_valence_edge_in_hse06_ev": 4.33, "below_conduction_edge_in_hse06_ev": 0.68, "above_valence_edge_in_r2scan_ev": 3.49, "notes_on_hse06": ["Here a carrier lies mainly on the film's atoms beyond the defect's first neighbours at charge 0, in a trap that the film has anyway or that the defect made."]}, {"charges": "0/−1", "above_valence_edge_in_hse06_ev": 4.36, "below_conduction_edge_in_hse06_ev": 0.65, "above_valence_edge_in_r2scan_ev": 3.65, "notes_on_hse06": ["Here a carrier lies mainly on the film's atoms beyond the defect's first neighbours at charge 0, in a trap that the film has anyway or that the defect made."]}], "vertical_levels": [{"from_charge": "−1", "to_charge": "0", "above_valence_edge_in_hse06_ev": 2.02, "below_conduction_edge_in_hse06_ev": 2.99}], "states_in_hse06": [{"charge": "+1", "unpaired_electrons": 0, "lowest_of_the_charges_tried_at_fermi_levels": "below 4.33 eV", "correction_included_in_hse06_ev": 0.03, "bonds_of_the_added_Si": "O at 1.64, O at 1.65, O at 1.65, O at 1.66 Å", "unpaired_electrons_tried_in_either_method": [0], "starts": {"HSE06": 1, "r²SCAN": 12}, "largest_force_ev_per_angstrom": 0.022, "relaxed_positions_of_atoms_that_moved_over_0.15_angstrom": {"O3": [5.04, 6.8, 0.05], "O5": [7.58, 8.77, 0.06], "O7": [10.17, 11.21, 8.86], "O9": [3.64, 3.81, 7.84], "O10": [5.31, 6.46, 9.02], "O13": [7.78, 5.39, 11.16], "O14": [10.19, 2.45, 8.61], "O15": [1.21, 4.86, 2.86], "O18": [1.08, 11.5, 11.53], "O20": [0.09, 4.36, 6.14], "O21": [4.04, 3.43, 10.93], "O22": [1.06, 6.16, 8.04], "O23": [4.82, 1.17, 8.57], "O25": [1.26, 7.45, 4.57], "O26": [1.86, 3.11, 0.67], "O27": [6.25, 4.78, 6.51], "O28": [10.33, 6.12, 4.39], "O29": [8.23, 7.14, 6.53], "O30": [3.71, 7.05, 6.74], "O31": [2.33, 5.35, 10.67], "O32": [2.49, 1.75, 5.93], "O33": [4.3, 9.79, 8.86], "O34": [1.58, 2.98, 9.56], "O35": [1.55, 0.03, 8.76], "O37": [11.65, 2.38, 3.65], "O38": [7.51, 11.42, 6.31], "O40": [10.29, 2.42, 11.39], "O43": [7.51, 2.73, 0.3], "O44": [10.21, 8.57, 10.66], "O46": [10.86, 8.35, 7.42], "O48": [9.3, 1.93, 5.5], "O49": [1.62, 9.99, 5.98], "O51": [4.06, 9.33, 11.65], "O55": [10.41, -0.57, 6.07], "O58": [1.55, 8.6, 10.28], "O59": [6.73, 3.42, 9.3], "O60": [-1.24, 5.4, 9.56], "O62": [4.07, 0.43, 0.12], "Y64": [11.61, 4.09, 8.25], "Y65": [2.79, 1.7, 8.03], "Y66": [6.1, 6.84, 6.96], "Y68": [2.88, 7.54, 0.41], "Y69": [3.39, 4.31, 2.14], "Y71": [9.17, 0.82, 7.48], "Y73": [2.79, 10.62, 10.32], "Y76": [8.5, 9.23, 6.71], "Y77": [11.39, 3.53, 1.57], "Y78": [1.75, 3.4, 4.75], "Y84": [9.08, 7.13, 0.34], "Y87": [11.34, 0.85, 10.16], "Y88": [11.51, 9.74, 0.74], "Y89": [5.72, 4.97, 10.66], "Y92": [8.29, 9.63, 2.34], "Y93": [3.2, 5.8, 8.4], "Y95": [0.18, 10.45, 7.51], "Y96": [5.66, 3.06, 7.48], "Y97": [8.85, 3.7, 10.1], "Y98": [0.0, 6.77, 6.16], "Y101": [2.3, 0.82, 1.64], "Y103": [3.55, 9.31, 6.74], "Y104": [-0.19, 7.45, 9.44], "Si105": [2.44, 3.71, 10.79]}}, {"charge": "0", "unpaired_electrons": 1, "carriers": "some trapped elsewhere in the film", "lowest_of_the_charges_tried_at_fermi_levels": "above 4.33 eV and below 4.36 eV", "bonds_of_the_added_Si": "O at 1.63, O at 1.65, O at 1.65, O at 1.66 Å", "atoms_with_most_spin": [{"atom": "Y95", "spin": 0.27, "from_the_added_atom_angstrom": 6.7, "bonds": "O at 2.17, O at 2.18, O at 2.26, O at 2.29, O at 2.37 Å"}, {"atom": "Y67", "spin": 0.15, "from_the_added_atom_angstrom": 6.6, "bonds": "O at 2.18, O at 2.20, O at 2.20, O at 2.37, O at 2.41 Å"}, {"atom": "Y76", "spin": 0.11, "from_the_added_atom_angstrom": 8.8, "bonds": "O at 2.14, O at 2.25, O at 2.33, O at 2.39, O at 2.45, O at 2.48 Å"}], "other_minima": [{"uncorrected_energy_over_this_in_hse06_ev": 1.02, "unpaired_electrons": 1, "carriers": "on or beside the defect"}], "unpaired_electrons_tried_in_either_method": [1], "starts": {"HSE06": 2, "r²SCAN": 25}, "largest_force_ev_per_angstrom": 0.031, "relaxed_positions_of_atoms_that_moved_over_0.15_angstrom": {"O3": [5.05, 6.83, 0.12], "O4": [6.08, 2.22, 5.32], "O5": [7.62, 8.86, 0.12], "O7": [10.14, 11.41, 8.75], "O9": [2.28, 4.15, 9.26], "O11": [9.54, 2.94, 2.5], "O14": [9.59, 2.96, 8.18], "O15": [1.09, 4.73, 2.85], "O18": [1.18, 11.41, 11.36], "O20": [0.2, 3.85, 5.9], "O21": [4.05, 3.55, 11.22], "O22": [0.78, 6.14, 7.7], "O23": [4.44, 1.02, 8.7], "O26": [1.6, 2.71, 0.08], "O31": [2.2, 5.25, 11.68], "O32": [3.33, 2.36, 6.03], "O34": [0.74, 1.91, 8.6], "O35": [1.99, -0.94, 8.26], "O37": [12.14, 1.97, 2.92], "O38": [7.51, 11.4, 6.37], "O40": [10.15, 2.46, 11.19], "O43": [7.49, 2.83, 0.31], "O44": [10.32, 8.54, 10.66], "O46": [10.55, 8.47, 7.41], "O48": [9.52, 1.75, 5.35], "O49": [1.22, 9.27, 5.97], "O50": [4.28, 11.28, 6.15], "O51": [4.02, 9.44, 11.6], "O54": [3.3, 2.32, 2.93], "O55": [12.47, 0.32, 5.74], "O58": [1.82, 7.62, 9.91], "O59": [6.36, 3.4, 9.22], "O60": [-1.15, 5.34, 9.65], "O61": [0.5, 11.01, 2.74], "O62": [4.2, 0.55, 0.16], "Y64": [11.62, 3.89, 8.0], "Y65": [2.32, 1.07, 7.41], "Y67": [11.07, 0.44, 4.04], "Y68": [2.88, 7.52, 0.46], "Y71": [9.02, 1.02, 7.55], "Y73": [3.09, 10.95, 10.21], "Y77": [11.46, 3.54, 1.32], "Y80": [5.86, 1.6, 10.59], "Y82": [8.39, 10.55, 10.32], "Y84": [9.08, 7.19, 0.33], "Y87": [11.41, 0.93, 10.2], "Y89": [5.67, 5.02, 10.59], "Y92": [8.28, 9.61, 2.42], "Y93": [2.8, 6.24, 8.61], "Y95": [0.01, 10.52, 7.28], "Y96": [5.25, 2.78, 7.36], "Y97": [8.8, 3.83, 9.99], "Y98": [0.09, 7.3, 6.03], "Y102": [7.69, 0.84, 4.57], "Y104": [-0.33, 7.3, 9.33], "Si105": [2.47, 3.85, 10.85]}}, {"charge": "−1", "unpaired_electrons": 0, "carriers": "on or beside the defect", "lowest_of_the_charges_tried_at_fermi_levels": "above 4.36 eV", "correction_included_in_hse06_ev": 0.16, "bonds_of_the_added_Si": "O at 1.70, O at 1.71, O at 1.73 Å", "other_minima": [{"uncorrected_energy_over_this_in_hse06_ev": 0.12, "unpaired_electrons": 0}], "unpaired_electrons_tried_in_either_method": [0, 2], "starts": {"HSE06": 2, "r²SCAN": 32}, "largest_force_ev_per_angstrom": 0.03, "relaxed_positions_of_atoms_that_moved_over_0.15_angstrom": {"O7": [10.14, 11.34, 8.9], "O9": [3.83, 3.95, 7.87], "O14": [10.03, 2.62, 8.56], "O18": [1.11, 11.4, 11.47], "O20": [0.12, 4.01, 6.04], "O21": [3.49, 4.4, 11.22], "O23": [4.75, 1.17, 8.5], "O26": [1.63, 2.76, 0.44], "O27": [6.38, 4.73, 6.48], "O29": [8.1, 7.1, 6.6], "O32": [2.56, 1.78, 5.86], "O34": [1.52, 3.76, 9.37], "O35": [1.39, 0.48, 8.76], "O38": [7.55, 11.41, 6.3], "O40": [10.15, 2.47, 11.34], "O44": [10.47, 8.58, 10.74], "O48": [9.22, 1.99, 5.43], "O55": [10.58, -0.28, 6.07], "O59": [6.62, 3.48, 9.39], "O60": [-1.37, 5.57, 9.6], "O62": [4.16, 0.54, 0.19], "Y64": [11.39, 4.29, 8.08], "Y65": [2.75, 2.01, 8.03], "Y71": [9.22, 0.91, 7.42], "Y73": [2.82, 10.88, 10.08], "Y78": [1.75, 3.36, 4.67], "Y84": [9.17, 7.15, 0.25], "Y87": [11.34, 0.93, 10.2], "Y96": [5.72, 3.05, 7.49], "Y97": [8.8, 3.8, 10.09], "Y101": [2.31, 0.78, 1.59], "Si105": [2.54, 3.13, 10.61]}}], "notes_on_the_results": {"caution": ["This cell began to crystallise in the search, at one charge or more, by the strength of its Bragg reflections. So its levels and bonds needn't be an amorphous film's, and its searched states are given no formation energy."]}}